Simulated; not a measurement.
{"material": "amorphous SiO₂/largely crystalline HfO₂ with an oxide layer of 75% Na and 25% Ga", "family": "dipole layers between amorphous silica and largely crystalline hafnia", "design": {"dopant": "Ga", "codopant": "Na", "share": 75}, "added_cations_1e14_per_cm2": {"Ga": 1.81, "Na": 5.44}, "method": "Learned potentials made this structure. NEP89 quenched the two films, and PET-MAD relaxed them, and then, with every mass set to 25 u, melted the middle of the stack at 5000 K, held it at 3200 K for 4.5 ps, cooled it to 1400 K in 9 ps and then to 100 K, and relaxed it. r²SCAN at 500 eV (PAW, Γ point, dipole correction) then relaxed it for up to 12 steps, towards 0.12 eV/Å. Atoms tagged 0 stayed where the potentials put them, and those tagged 2 moved as one body. The undoped stacks' and crystalline oxides' values were calculated beforehand in the DFT code, with the same PAW files. A threshold shift is the vacuum step of a blank, which is the same stack with a layer of HfO₂, less this stack's.", "check_against_measurements": "This method missed its check: for six elements, differences between mean shifts were 0.32 V off, where 0.25 was allowed and predicting no change gives 0.44. That supports a large change's direction, and not its size. The other quantities are unchecked. No measured shift was compared for Ga. No measured shift was compared for Na.", "limits": "There is no silicon channel, gate metal or fixed charge, and the layer was put at the interface by hand. The potentials have no explicit long-range electrostatics. PET-MAD's energies favour large dipoles more than r²SCAN's do, so it probably exaggerates differences between layers. The slab's free faces can set its gap. The melt's height is fixed by an assumed volume for each oxide, which the added thickness mostly repeats.", "note": "This is one small glass. Its step scatters from glass to glass by 0.6 to 1.2 V, depending on the layer, so only the mean of many is a prediction. A state's shares are as the DFT code divides it among the atoms, and another division would give other shares.", "zero_of_the_shifts": "The blank only adds HfO₂ to HfO₂, which should shift nothing, yet its vacuum step lies 0.26 ± 0.05 V from that of the stack with no layer, for an unknown cause. So the zero of these shifts is unsure by about that much, and those from the blank were mostly more negative than the measured ones.", "threshold_shift_of_all_cells_V": {"mean": -1.174, "standard_error": 0.081, "cells": 125, "mean_from_the_stack_with_no_layer": -0.91}, "r2SCAN": {"vacuum_step_hafnia_less_silica_eV": -2.072, "slab_gap_eV": 2.583, "highest_filled_state_shares": {"O": 0.93, "Si": 0.03, "Hf": 0.0, "Na": 0.04, "Ga": 0.0}, "lowest_empty_state_shares": {"O": 0.47, "Si": 0.0, "Hf": 0.52, "Na": 0.0, "Ga": 0.0}, "threshold_shift_V": 0.703, "largest_force_left_eV_per_angstrom": 0.101, "dopants": {"Ga": {"effective_coordination_number": 3.97, "oxygen_bond_angstrom": 1.838, "share_of_its_oxygens_on_Si": 0.71, "share_of_its_oxygens_on_Hf": 0.29}, "Na": {"effective_coordination_number": 4.06, "oxygen_bond_angstrom": 2.395, "share_of_its_oxygens_on_Si": 0.67, "share_of_its_oxygens_on_Hf": 0.43}}, "Si_O_Si_bridges": 39, "oxygens_on_one_Si": 18, "O_O_bonds": 0}, "structure_from_the_learned_potentials": {"cell_angstrom": [10.5, 10.5, 28.0], "elements": "O O Si O O O O Si Si O O Si O O O Si O O Si Si Si O O Si O O O Si O O Si Si O O O O O Si Si O O O Si Si O O Si O O Si O O O O O O O O O Si O Si Si O O O O Si Si O O Si Hf O O O Hf Hf O O O Hf O Hf O Hf Hf O O Hf Hf O O O O Hf O O O O Hf Hf O Hf Hf O O O O O O O O O Hf Hf Hf Hf O O O O O Hf O O Hf O O O O Hf O O O Hf Hf O O O Hf O O O O O Na O O Na Na Na O Ga Ga Na Na O", "tags": "10001011101011000110110111110011001110110101000100010101111001010000100011221212111121222222212221121212211211221112122212211111111212221122122111111111111111", "positions_angstrom": [[0.1, 4.696, 12.016], [0.514, 7.755, 7.924], [7.578, 5.099, 5.962], [5.448, 2.96, 7.317], [10.428, 9.766, 10.577], [6.96, 9.418, 5.745], [10.254, 9.883, 15.247], [8.485, 5.596, 16.077], [2.593, 0.567, 9.348], [1.35, 4.02, 5.378], [1.612, 0.618, 16.917], [0.034, 3.964, 6.362], [1.242, 1.436, 9.597], [6.125, 6.643, 12.474], [3.249, 5.728, 5.608], [6.077, 6.374, 8.216], [7.47, 6.648, 5.389], [10.048, 6.246, 9.83], [10.291, 0.702, 9.979], [3.808, 7.034, 6.372], [5.35, 3.044, 10.815], [9.62, 1.75, 11.108], [5.039, 7.69, 5.544], [8.379, 1.109, 11.984], [1.56, 6.86, 11.587], [7.68, 0.104, 10.843], [6.25, 2.008, 9.976], [5.575, 5.838, 11.204], [6.71, 7.757, 7.649], [0.316, 5.029, 7.554], [6.485, 0.437, 9.727], [4.076, 9.359, 11.034], [4.504, 6.445, 7.746], [2.979, 3.756, 7.449], [7.4, 2.229, 12.593], [3.031, 0.084, 10.829], [9.587, 7.142, 12.302], [4.164, 3.02, 8.274], [0.009, 6.175, 11.455], [8.981, 0.341, 13.293], [4.05, 3.232, 5.126], [2.082, 6.075, 9.185], [5.555, 2.891, 5.71], [9.491, 0.77, 14.823], [9.461, 0.794, 8.556], [3.743, 1.508, 8.682], [9.966, 0.881, 7.027], [5.4, 9.841, 10.213], [0.534, 10.145, 6.714], [2.902, 4.169, 5.858], [2.411, 9.718, 8.454], [6.189, 6.424, 9.813], [6.595, 4.036, 5.198], [6.214, 4.334, 11.326], [0.008, 2.388, 6.75], [5.392, 3.452, 16.892], [5.702, 1.235, 14.94], [3.949, 5.768, 11.211], [3.543, 8.06, 10.235], [0.559, 6.25, 8.565], [9.084, 4.483, 5.797], [5.425, 10.317, 15.681], [1.488, 8.949, 7.368], [4.397, 3.744, 9.682], [8.576, 0.774, 6.217], [6.12, 1.372, 5.535], [6.996, 5.216, 7.498], [7.029, 0.372, 6.471], [2.773, 6.676, 10.534], [2.605, 8.134, 6.482], [6.599, 0.377, 8.096], [6.583, 7.89, 6.025], [1.54, 2.336, 16.052], [0.356, 3.419, 17.477], [6.555, 5.546, 22.866], [1.636, 0.298, 21.06], [4.243, 3.42, 18.762], [2.747, 9.045, 21.342], [8.379, 1.372, 15.848], [9.412, 3.796, 20.862], [5.519, 4.01, 14.111], [1.33, 5.263, 17.088], [6.165, 0.22, 17.128], [9.296, 4.054, 18.668], [4.112, 2.048, 22.831], [4.062, 8.264, 14.418], [0.16, 0.294, 22.448], [4.166, 0.298, 20.866], [9.361, 2.047, 22.822], [2.75, 2.047, 21.351], [7.996, 5.545, 21.338], [9.359, 5.55, 22.818], [6.556, 9.041, 22.867], [2.935, 2.129, 19.301], [1.303, 2.046, 22.874], [5.411, 0.292, 22.451], [4.163, 3.795, 20.867], [2.429, 8.754, 19.319], [1.998, 7.243, 17.391], [6.882, 3.793, 21.06], [3.985, 4.218, 15.472], [5.41, 7.293, 22.445], [4.634, 6.337, 14.976], [5.41, 3.794, 22.452], [7.998, 2.045, 21.344], [0.073, 5.764, 18.733], [2.914, 3.859, 17.254], [1.633, 3.796, 21.061], [3.847, 9.803, 15.845], [7.97, 5.572, 19.287], [9.41, 7.294, 20.855], [6.883, 0.294, 21.057], [5.714, 1.926, 18.917], [7.877, 5.478, 14.593], [7.039, 2.26, 17.126], [0.158, 3.795, 22.45], [6.891, 7.152, 18.558], [2.746, 5.547, 21.345], [1.302, 5.548, 22.868], [9.414, 0.299, 20.86], [7.747, 6.83, 16.855], [4.161, 7.293, 20.861], [6.555, 2.042, 22.871], [5.852, 10.378, 19.108], [10.092, 5.772, 16.054], [0.172, 1.918, 14.68], [3.702, 7.215, 18.679], [3.126, 2.55, 14.903], [2.061, 8.252, 14.727], [4.185, 9.014, 12.594], [5.148, 8.61, 18.502], [0.158, 7.295, 22.442], [7.484, 9.111, 19.271], [1.629, 7.296, 21.05], [4.113, 9.043, 22.817], [7.996, 9.044, 21.337], [1.293, 9.262, 16.31], [5.282, 5.987, 18.416], [6.88, 7.295, 21.049], [1.304, 9.042, 22.867], [0.623, 7.623, 19.105], [9.362, 9.046, 22.812], [4.111, 5.548, 22.822], [2.098, 5.031, 15.267], [8.278, 2.31, 18.848], [5.936, 9.004, 14.911], [0.657, 6.235, 14.034], [10.488, 8.955, 17.914], [4.613, 2.312, 12.034], [0.284, 9.058, 12.71], [0.452, 0.626, 18.946], [8.446, 4.363, 12.539], [8.158, 4.172, 16.931], [6.176, 5.78, 14.076], [5.75, 2.284, 13.473], [1.181, 2.817, 11.953], [8.643, 8.323, 10.616], [2.772, 5.526, 19.27]]}, "structure_after_r2SCAN": {"cell_angstrom": [10.5, 10.5, 28.0], "elements": "O O Si O O O O Si Si O O Si O O O Si O O Si Si Si O O Si O O O Si O O Si Si O O O O O Si Si O O O Si Si O O Si O O Si O O O O O O O O O Si O Si Si O O O O Si Si O O Si Hf O O O Hf Hf O O O Hf O Hf O Hf Hf O O Hf Hf O O O O Hf O O O O Hf Hf O Hf Hf O O O O O O O O O Hf Hf Hf Hf O O O O O Hf O O Hf O O O O Hf O O O Hf Hf O O O Hf O O O O O Na O O Na Na Na O Ga Ga Na Na O", "tags": "10001011101011000110110111110011001110110101000100010101111001010000100011221212111121222222212221121212211211221112122212211111111212221122122111111111111111", "positions_angstrom": [[0.195, 4.689, 11.987], [0.514, 7.755, 7.924], [7.578, 5.099, 5.962], [5.448, 2.96, 7.317], [10.462, 9.759, 10.551], [6.96, 9.418, 5.745], [10.424, 9.825, 15.145], [8.629, 5.515, 15.948], [2.597, 0.565, 9.34], [1.35, 4.02, 5.378], [1.783, 0.583, 16.754], [0.034, 3.964, 6.362], [1.253, 1.441, 9.581], [6.112, 6.653, 12.473], [3.249, 5.728, 5.608], [6.077, 6.374, 8.216], [7.47, 6.648, 5.389], [10.059, 6.236, 9.832], [10.314, 0.698, 9.958], [3.808, 7.034, 6.372], [5.396, 3.045, 10.787], [9.649, 1.734, 11.091], [5.039, 7.69, 5.544], [8.427, 1.045, 11.95], [1.582, 6.893, 11.554], [7.711, 0.069, 10.81], [6.321, 2.024, 9.961], [5.588, 5.839, 11.195], [6.71, 7.757, 7.649], [0.316, 5.029, 7.554], [6.515, 0.442, 9.714], [4.097, 9.358, 10.989], [4.504, 6.445, 7.746], [2.979, 3.756, 7.449], [7.461, 2.163, 12.572], [3.029, 0.067, 10.819], [9.618, 7.122, 12.296], [4.164, 3.02, 8.274], [0.045, 6.171, 11.441], [9.049, 0.246, 13.226], [4.05, 3.232, 5.126], [2.089, 6.075, 9.169], [5.555, 2.891, 5.71], [9.618, 0.688, 14.722], [9.461, 0.794, 8.556], [3.743, 1.508, 8.682], [9.966, 0.881, 7.027], [5.41, 9.872, 10.189], [0.534, 10.145, 6.714], [2.902, 4.169, 5.858], [2.411, 9.718, 8.454], [6.199, 6.428, 9.813], [6.595, 4.036, 5.198], [6.245, 4.341, 11.312], [0.008, 2.388, 6.75], [5.526, 3.377, 16.776], [5.775, 1.17, 14.877], [3.96, 5.768, 11.197], [3.579, 8.053, 10.187], [0.559, 6.25, 8.565], [9.084, 4.483, 5.797], [5.535, 10.235, 15.595], [1.488, 8.949, 7.368], [4.429, 3.746, 9.674], [8.576, 0.774, 6.217], [6.12, 1.372, 5.535], [6.996, 5.216, 7.498], [7.029, 0.372, 6.471], [2.794, 6.683, 10.503], [2.605, 8.134, 6.482], [6.599, 0.377, 8.096], [6.583, 7.89, 6.025], [1.666, 2.282, 15.877], [0.493, 3.333, 17.334], [6.751, 5.471, 22.723], [1.832, 0.223, 20.917], [4.396, 3.349, 18.618], [2.943, 8.97, 21.199], [8.518, 1.281, 15.758], [9.609, 3.722, 20.718], [5.655, 3.96, 14.031], [1.483, 5.178, 16.972], [6.312, 0.137, 17.02], [9.453, 3.977, 18.518], [4.309, 1.973, 22.687], [4.204, 8.171, 14.32], [0.357, 0.22, 22.304], [4.362, 0.224, 20.723], [9.558, 1.973, 22.678], [2.946, 1.973, 21.208], [8.193, 5.47, 21.195], [9.556, 5.476, 22.674], [6.753, 8.966, 22.723], [3.102, 2.05, 19.165], [1.5, 1.971, 22.731], [5.608, 0.218, 22.308], [4.36, 3.72, 20.724], [2.617, 8.677, 19.183], [2.151, 7.16, 17.265], [7.078, 3.719, 20.916], [4.111, 4.156, 15.351], [5.606, 7.218, 22.301], [4.769, 6.27, 14.96], [5.607, 3.719, 22.309], [8.195, 1.97, 21.201], [0.243, 5.671, 18.623], [3.038, 3.756, 17.12], [1.829, 3.721, 20.918], [3.972, 9.686, 15.803], [8.15, 5.514, 19.149], [9.607, 7.22, 20.712], [7.079, 0.22, 20.914], [5.878, 1.862, 18.807], [8.021, 5.397, 14.466], [7.169, 2.182, 17.011], [0.354, 3.721, 22.306], [7.071, 7.089, 18.427], [2.943, 5.473, 21.201], [1.499, 5.474, 22.725], [9.611, 0.225, 20.716], [7.908, 6.762, 16.719], [4.357, 7.218, 20.717], [6.752, 1.967, 22.727], [6.029, 10.31, 18.995], [10.233, 5.681, 15.957], [0.279, 1.847, 14.531], [3.884, 7.15, 18.507], [3.243, 2.51, 14.728], [2.203, 8.178, 14.617], [4.243, 9.0, 12.538], [5.326, 8.547, 18.398], [0.354, 7.22, 22.298], [7.674, 9.037, 19.137], [1.826, 7.221, 20.906], [4.309, 8.969, 22.673], [8.193, 8.97, 21.193], [1.48, 9.207, 16.191], [5.466, 5.925, 18.282], [7.077, 7.22, 20.906], [1.501, 8.968, 22.723], [0.802, 7.535, 18.977], [9.558, 8.972, 22.669], [4.308, 5.474, 22.679], [2.232, 4.974, 15.154], [8.442, 2.234, 18.727], [6.059, 8.942, 14.801], [0.79, 6.209, 13.961], [10.692, 8.892, 17.809], [4.657, 2.287, 11.988], [0.389, 9.002, 12.648], [0.634, 0.58, 18.789], [8.541, 4.248, 12.42], [8.29, 4.101, 16.804], [6.309, 5.726, 14.029], [5.807, 2.222, 13.412], [1.213, 2.765, 11.978], [8.669, 8.312, 10.621], [2.967, 5.454, 19.125]]}, "run_times": ["melt and quench of 2 cells with the learned potential PET-MAD, 64 runs (158 atoms): 2,685 to 6,241 s each on 4 vCPUs (AMD EPYC, Intel Xeon).", "r²SCAN relaxation, 125 runs (158 atoms): 138 to 780 s each on 16 vCPUs (AMD EPYC, Intel Xeon).", "HSE06 single point, 4 runs (158 atoms): 514 to 1,085 s each on 16 vCPUs (AMD EPYC, Intel Xeon)."]}